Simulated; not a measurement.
{"formula": "La7NBr12", "space_group": "R-3", "property": "plasma frequency and Fermi velocity", "method": {"name": "r²SCAN+rVV10", "program": "The DFT code and BoltzTraP2 26.3.1", "known_error": "In our tests on 28 metals, its plasma frequencies missed the measured ones by 13% in the median and were mostly too high, most of all in the magnets Fe and FeSn, at 1.7 and 2.6 times the measured."}, "notes": ["BoltzTraP2 interpolated the bands from 3424 irreducible k-points. The sums over the Fermi surface are at 300 K, without spin–orbit coupling. The plasma frequency is Drude's, unscreened. All electrons are taken to have one mean free path λ, which isn't calculated. Correlations that make electrons heavier are left out.", "These are the figures of the magnetic order that is given, and can change much with that order.", "The remaining notes are on the crystal's structure and ground state.", "Without a U, r²SCAN+rVV10 can turn an insulating oxide or halide with moments into a metal.", "r²SCAN+rVV10 can give a metal moments that are too large, or that the real one lacks, and can choose the wrong order."], "caution": "The crystal's structure or ground state is in some doubt; see the notes after the results.", "values": {"plasma_frequency_eV": 0.84, "rms_fermi_velocity_1e5_m_per_s": 1.56, "resistivity_times_mean_free_path_1e-16_ohm_m2": 126, "lowest_plasma_frequency_eV": 0.55, "highest_plasma_frequency_eV": 1.22, "resistivity_times_mean_free_path_along_best_axis_1e-16_ohm_m2": 68.4, "resistivity_times_mean_free_path_along_worst_axis_1e-16_ohm_m2": 217, "spin_polarisation_of_current_percent": -88}, "structure": {"cell": {"a": 14.811, "c": 10.043}, "sites": [["La", "3a", 0, 0, 0], ["La", "18f", 0.0429, 0.1575, 0.3468], ["N", "3b", 0, 0, 0.5], ["Br", "18f", 0.0202, 0.5869, 0.1651], ["Br", "18f", 0.0529, 0.1944, 0.8434]], "relaxed_in": "r²SCAN+rVV10", "starting_structure": "a calculated one from the Alexandria database"}, "ground_state": {"method": "r²SCAN+rVV10", "program": "dft", "energy_above_hull_meV_per_atom": 69, "magnetic_order": "ferromagnetic", "kind_of_order_is_decided_in_this_method": false}, "notes_on_the_results": {"notes": ["The plasma frequency is 0.55 eV in the ab plane and 1.22 along c, with a root mean square of 0.84.", "The resistivity times λ is 217 × 10⁻¹⁶ Ω m² in the ab plane and 68.4 along c, with a harmonic mean of 126.", "The mean plasma frequency is 0.21 eV for the majority spin and 0.81 eV for the minority spin, which add in squares. In these sums the two spins have 0.04 and 0.31 states per eV and atom, with root-mean-square velocities of 1.14 and 1.61 × 10⁵ m/s. With one relaxation time, the current's spin polarisation is 88%, in favour of the minority spin.", "The remaining notes are on the crystal's structure and ground state.", "The magnetic order is undecided, since a rougher run with opposed spins, which are slight within the atomic spheres, ended near or below parallel spins and wasn't followed up."]}, "run_times": {"this_property": ["r²SCAN+rVV10 single point with band energies, 16 runs (20 atoms, 162 k-points, spin-polarised): from 52 s (bands at 23 k-points) to 9.6 min (bands at 685 k-points) on 16 vCPUs (Intel Xeon), summing to 91 min.", "BoltzTraP2, band interpolation and Boltzmann transport, 5 runs (20 atoms, 7 bands): from 2 s (60 irreducible k-points) to 8 s (1,342 irreducible k-points) on 4 vCPUs (AMD EPYC), summing to 18 s.", "BoltzTraP2, band interpolation and Boltzmann transport (20 atoms, 7 bands, 3,424 irreducible k-points): 36 s on 32 vCPUs (AMD EPYC).", "Together these used 25 vCPU-hours."]}}